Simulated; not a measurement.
{"formula": "C13H12N2O4", "space_group": "P2_1", "property": "orbital make-up of the electronic states", "method": {"name": "r²SCAN+rVV10, with Löwdin's projections of the states", "program": "our DFT code", "known_error": "In our tests on 61 crystals, our DFT code and VASP agreed within 0.05 eV on a centre and 1 point on a share nine times in ten, but another choice of orbitals often changes a share by 10 to 60% of itself, and typically moves a centre by 0.1 eV, or by 0.3 for an early metal's d and 0.7 for a metal's p."}, "notes": ["Our DFT code projects the states on free atoms' orbitals, made orthogonal by Löwdin's method, and our own script averages over energy, so counts and shares are approximate.", "A shell's centre is the mean energy of the middle 80% of its filled states, over all its element's atoms, and its marks are the means around their 10% and 90% points. Its count includes its share of the bonds, so a formally empty shell has one too.", "Energies are from the valence-band top, and states are counted down to −12 eV. A shell may have gaps between its marks, so its centre is a mean and needn't be a level. Weight in a distant band can pull a mark far out, and the centre too.", "The shares of the highest filled and the lowest empty state are means over any states that are degenerate with them. Those within 0.3 eV can differ, since a flatter band nearby can outweigh that state.", "The rest of the states lies in shells that aren't named, such as most elements' outer s, or in no orbital, as between the atoms.", "The remaining notes are on the crystal's structure and ground state.", "In a crystal of molecules, the gap in r²SCAN+rVV10 was typically 35 to 45% narrower than by G₀W₀ in our tests."], "caution": "Some of these results are doubtful; see the notes after them.", "values": {"filled_shells": {"C 2p": {"electrons_per_atom": 2.6, "centre_eV": -5.11, "lower_mark_eV": -9.5, "upper_mark_eV": -0.9}, "H 1s": {"electrons_per_atom": 0.7, "centre_eV": -5.43, "lower_mark_eV": -9.5, "upper_mark_eV": -2.5}, "O 2p": {"electrons_per_atom": 4.3, "centre_eV": -4.36, "lower_mark_eV": -8.3, "upper_mark_eV": -0.6}, "N 2p": {"electrons_per_atom": 3.8, "centre_eV": -3.86, "lower_mark_eV": -10.2, "upper_mark_eV": -1.1}}, "shares_within_0.3_eV_of_the_valence_band_top_percent": {"C 2p": 50, "O 2p": 38, "N 2p": 5, "H 1s": 5, "the rest": 2}, "shares_within_0.3_eV_of_the_conduction_band_bottom_percent": {"C 2p": 75, "O 2p": 20, "N 2p": 1, "the rest": 4}, "shares_of_the_highest_filled_state_percent": {"C 2p": 60, "O 2p": 30, "N 2p": 5, "H 1s": 4, "the rest": 1}, "shares_of_the_lowest_empty_state_percent": {"C 2p": 75, "O 2p": 20, "N 2p": 1, "the rest": 4}}, "structure": {"cell": {"a": 3.732, "b": 7.327, "c": 20.554, "beta": 92.45}, "sites": [["C", "2a", 0.0102, 0, 0.4025], ["C", "2a", 0.0633, 0.8641, 0.1681], ["C", "2a", 0.0872, 0.5926, 0.6544], ["C", "2a", 0.0714, 0.1072, 0.0906], ["C", "2a", 0.1125, 0.8625, 0.2849], ["C", "2a", 0.1195, 0.5002, 0.9551], ["C", "2a", 0.13, 0.2543, 0.8768], ["C", "2a", 0.166, 0.8299, 0.3935], ["C", "2a", 0.1645, 0.0398, 0.1521], ["C", "2a", 0.2204, 0.3258, 0.9385], ["C", "2a", 0.2367, 0.0681, 0.8609], ["C", "2a", 0.2834, 0.8624, 0.708], ["C", "2a", 0.4244, 0.558, 0.4364], ["H", "2a", 0.0275, 0.5583, 0.55], ["H", "2a", 0.0219, 0.8946, 0.7266], ["H", "2a", 0.1877, 0.5521, 1.0034], ["H", "2a", 0.1561, 0.2438, 0.0785], ["H", "2a", 0.1107, 0.0105, 0.816], ["H", "2a", 0.2365, 0.4668, 0.4105], ["H", "2a", 0.3226, 0.1209, 0.1865], ["H", "2a", 0.3717, 0.2401, 0.9727], ["H", "2a", 0.3361, 0.0723, 0.5914], ["H", "2a", 0.42, 0.987, 0.6944], ["H", "2a", 0.4923, 0.5048, 0.4846], ["H", "2a", 0.4412, 0.7867, 0.7447], ["O", "2a", 0.1692, 0.7824, 0.2269], ["O", "2a", 0.2364, 0.7573, 0.6491], ["O", "2a", 0.2638, 0.7336, 0.4467], ["O", "2a", 0.4497, -0.0221, 0.894], ["N", "2a", 0.0397, 0.5251, 0.7138], ["N", "2a", 0.2213, 0.759, 0.335]], "relaxed_in": "r²SCAN+rVV10", "starting_structure": "a measured one from the Crystallography Open Database"}, "ground_state": {"method": "r²SCAN+rVV10", "program": "our DFT code", "energy_above_hull_meV_per_atom": 267, "magnetic_order": "none"}, "notes_on_the_results": {"notes": ["What a shell has below the lowest energy that is counted, as in the 2s bands of N, O and F, is left out, so its count can be short. That limit may run through a band here, so the marks and centres of N 2p may depend on it.", "The remaining notes are on the crystal's structure and ground state.", "Its volume ends 8% smaller and its cell's a ends 7% shorter than in the measured structure from which it began. The calculation leaves out thermal and zero-point expansion."]}, "run_times": {"this_property": ["Our DFT code, r²SCAN+rVV10 single point with density of states (62 atoms, 84 k-points, 360-point k-mesh for the density of states): 2.9 min on 16 vCPUs (AMD EPYC)."]}}